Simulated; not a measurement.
{"formula": "NiAu6Zn5", "space_group": "Immm", "property": "plasma frequency and Fermi velocity", "method": {"name": "r²SCAN", "program": "The DFT code and BoltzTraP2 26.3.1", "known_error": "In our tests on 28 metals, its plasma frequencies missed the measured ones by 13% in the median and were mostly too high, most of all in the magnets Fe and FeSn, at 1.7 and 2.6 times the measured."}, "notes": ["BoltzTraP2 interpolated the bands from 3306 irreducible k-points. The sums over the Fermi surface are at 300 K, without spin–orbit coupling. The plasma frequency is Drude's, unscreened. All electrons are taken to have one mean free path λ, which isn't calculated. Correlations that make electrons heavier are left out."], "structure": {"cell": {"a": 4.35, "b": 6.447, "c": 13.078}, "sites": [["Ni", "2a", 0, 0, 0], ["Au", "4h", 0, 0.2534, 0.5], ["Au", "8l", 0, 0.2476, 0.1653], ["Zn", "2d", 0.5, 0, 0.5], ["Zn", "4i", 0, 0, 0.3337], ["Zn", "4j", 0.5, 0, 0.1648]], "relaxed_in": "r²SCAN", "starting_structure": "a calculated one from the Alexandria database"}, "values": {"plasma_frequency_eV": 7.0, "rms_fermi_velocity_1e5_m_per_s": 9.29, "resistivity_times_mean_free_path_1e-16_ohm_m2": 9.87, "lowest_plasma_frequency_eV": 6.67, "highest_plasma_frequency_eV": 7.32, "resistivity_times_mean_free_path_along_best_axis_1e-16_ohm_m2": 9.06, "resistivity_times_mean_free_path_along_worst_axis_1e-16_ohm_m2": 10.9}, "ground_state": {"method": "r²SCAN", "program": "dft", "energy_above_hull_meV_per_atom": 32, "magnetic_order": "none"}, "notes_on_the_results": {"notes": ["The plasma frequency is 7.32 eV along a, 6.99 along b and 6.67 along c, with a root mean square of 7.00. On their own k-mesh, these sums have 0.33 states per eV and atom at the Fermi level.", "The resistivity times λ is 9.06 × 10⁻¹⁶ Ω m² along a, 9.80 along b and 10.9 along c, with a harmonic mean of 9.87."]}, "run_times": {"this_property": ["r²SCAN single point with band energies, 11 runs (12 atoms, 243 k-points): from 12 s (bands at 77 k-points) to 64 s (bands at 320 k-points) on 16 vCPUs, summing to 5.8 min.", "BoltzTraP2, band interpolation and Boltzmann transport, 4 runs (12 atoms): from 15 s (6 bands, 77 irreducible k-points) to 22 s (7 bands, 1,178 irreducible k-points) on 4 vCPUs (AMD EPYC), summing to 76 s.", "BoltzTraP2, band interpolation and Boltzmann transport (12 atoms, 7 bands, 3,306 irreducible k-points): 39 s on 32 vCPUs (AMD EPYC).", "Together these used 2.0 vCPU-hours."]}}